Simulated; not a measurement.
{"series": "surface segregation, as the crystal changes (dopant: Al; its sublattice: cation sites; face: (001)-β2(2×4); cover: none)", "what_changes": "the crystal", "about": "These values are gathered from the members' own records, and the series may have further members that aren't given here. A pair of members is compared in the methods that have both. The methods disagree on it if two put it in opposite orders, each by more than any stated margin, and it's otherwise too close to tell if one is within that margin. Signs are counted likewise. A percentage is null where the mean size is within the margin. Agreement between methods doesn't show that they're right.", "quantities": [{"quantity": "the segregation energy from a deep layer to the lowest site in the outermost layer of the atoms that it replaces, with any cover left in place, in eV", "methods_and_checks": ["Plane-wave PAW DFT on slabs in the DFT code, with no zero-point terms. The structures were relaxed with r²SCAN+rVV10, and any other method is a single point on those. This sort of step missed our check against measurements. Against 6 measured segregation enthalpies on Si(001) and Ge(001), r²SCAN+rVV10 was off by 0.29 eV on average (53% of their mean size), and too low in 4. On the same structures the error was 0.30 eV (53%) in HSE06-D3(BJ), 0.26 eV (47%) in rev-vdW-DF2, 0.28 eV (51%) in RPBE. Of 9 differences over 0.3 eV between those cases, r²SCAN+rVV10 had the right sign in 8, and was off by 0.39 eV (72%) on average. The references are all one laboratory's, from growth that may not have reached equilibrium, and no compound was checked. RPBE has no dispersion term, so can put a state that dispersion binds, as it does a large adsorbed molecule, far too high. The methods' agreement is therefore also counted without it. "], "members": [{"member": "GaAs", "r²SCAN+rVV10": 0.03, "HSE06-D3(BJ)": 0.01, "rev-vdW-DF2": 0.06, "RPBE": 0.04, "ωB97M-V": 0.02}, {"member": "InAs", "r²SCAN+rVV10": 0.24, "HSE06-D3(BJ)": 0.21, "rev-vdW-DF2": 0.25, "RPBE": 0.24}], "agreement": {"margin": 0.03, "all methods but RPBE": {"on_each_member's_sign": {"agree": 1, "disagree": 0, "too_close_to_tell": 1}, "on_each_pair's_order": {"agree": 1, "disagree": 0}}, "all methods": {"on_each_member's_sign": {"agree": 1, "disagree": 0, "too_close_to_tell": 1}, "on_each_pair's_order": {"agree": 1, "disagree": 0}}, "HSE06-D3(BJ) against r²SCAN+rVV10": {"on_each_member's_sign": {"agree": 1, "disagree": 0, "too_close_to_tell": 1}, "on_each_pair's_order": {"agree": 1, "disagree": 0}, "mean_difference": -0.025, "mean_absolute_difference_as_percent_of_the_mean_size": 18.5, "mean_absolute_difference_in_changes_between_members_as_percent_of_their_mean_size": 4.8}, "rev-vdW-DF2 against r²SCAN+rVV10": {"on_each_member's_sign": {"agree": 1, "disagree": 0, "too_close_to_tell": 1}, "on_each_pair's_order": {"agree": 1, "disagree": 0}, "mean_difference": 0.02, "mean_absolute_difference_as_percent_of_the_mean_size": 14.8, "mean_absolute_difference_in_changes_between_members_as_percent_of_their_mean_size": 9.5}, "RPBE against r²SCAN+rVV10": {"on_each_member's_sign": {"agree": 1, "disagree": 0, "too_close_to_tell": 1}, "on_each_pair's_order": {"agree": 1, "disagree": 0}, "mean_difference": 0.005, "mean_absolute_difference_as_percent_of_the_mean_size": 3.7, "mean_absolute_difference_in_changes_between_members_as_percent_of_their_mean_size": 4.8}}}, {"quantity": "the segregation energy from a deep layer to the lowest site in the second outermost layer of the atoms that it replaces, with any cover left in place, in eV", "methods_and_checks": ["Plane-wave PAW DFT on slabs in the DFT code, with no zero-point terms. The structures were relaxed with r²SCAN+rVV10, and any other method is a single point on those. This sort of step missed our check against measurements. Against 6 measured segregation enthalpies on Si(001) and Ge(001), r²SCAN+rVV10 was off by 0.29 eV on average (53% of their mean size), and too low in 4. On the same structures the error was 0.30 eV (53%) in HSE06-D3(BJ), 0.26 eV (47%) in rev-vdW-DF2, 0.28 eV (51%) in RPBE. Of 9 differences over 0.3 eV between those cases, r²SCAN+rVV10 had the right sign in 8, and was off by 0.39 eV (72%) on average. The references are all one laboratory's, from growth that may not have reached equilibrium, and no compound was checked. RPBE has no dispersion term, so can put a state that dispersion binds, as it does a large adsorbed molecule, far too high. The methods' agreement is therefore also counted without it. "], "members": [{"member": "GaAs", "r²SCAN+rVV10": 0.01, "HSE06-D3(BJ)": 0.0, "rev-vdW-DF2": 0.0, "RPBE": -0.02, "ωB97M-V": 0.01}, {"member": "InAs", "r²SCAN+rVV10": -0.01, "HSE06-D3(BJ)": -0.03, "rev-vdW-DF2": -0.02, "RPBE": -0.04}], "agreement": {"margin": 0.03, "all methods but RPBE": {"on_each_member's_sign": {"agree": 0, "disagree": 0, "too_close_to_tell": 2}, "on_each_pair's_order": {"agree": 0, "disagree": 0, "too_close_to_tell": 1}}, "all methods": {"on_each_member's_sign": {"agree": 0, "disagree": 0, "too_close_to_tell": 2}, "on_each_pair's_order": {"agree": 0, "disagree": 0, "too_close_to_tell": 1}}, "HSE06-D3(BJ) against r²SCAN+rVV10": {"on_each_member's_sign": {"agree": 0, "disagree": 0, "too_close_to_tell": 2}, "on_each_pair's_order": {"agree": 0, "disagree": 0, "too_close_to_tell": 1}, "mean_difference": -0.015, "mean_absolute_difference_as_percent_of_the_mean_size": null, "mean_absolute_difference_in_changes_between_members_as_percent_of_their_mean_size": null}, "rev-vdW-DF2 against r²SCAN+rVV10": {"on_each_member's_sign": {"agree": 0, "disagree": 0, "too_close_to_tell": 2}, "on_each_pair's_order": {"agree": 0, "disagree": 0, "too_close_to_tell": 1}, "mean_difference": -0.01, "mean_absolute_difference_as_percent_of_the_mean_size": null, "mean_absolute_difference_in_changes_between_members_as_percent_of_their_mean_size": null}, "RPBE against r²SCAN+rVV10": {"on_each_member's_sign": {"agree": 0, "disagree": 0, "too_close_to_tell": 2}, "on_each_pair's_order": {"agree": 0, "disagree": 0, "too_close_to_tell": 1}, "mean_difference": -0.03, "mean_absolute_difference_as_percent_of_the_mean_size": null, "mean_absolute_difference_in_changes_between_members_as_percent_of_their_mean_size": null}}}]}